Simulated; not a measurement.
{"formula": "CuNbN2", "space_group": "R-3m", "property": "orbital make-up of the electronic states", "method": {"name": "r²SCAN, with Löwdin's projections of the states", "program": "our DFT code", "known_error": "In our tests on 61 crystals, our DFT code and VASP agreed within 0.05 eV on a centre and 1 point on a share nine times in ten, but another choice of orbitals often changes a share by 10 to 60% of itself, and typically moves a centre by 0.1 eV, or by 0.3 for an early metal's d and 0.7 for a metal's p."}, "notes": ["Our DFT code projects the states on free atoms' orbitals, made orthogonal by Löwdin's method, and our own script averages over energy, so counts and shares are approximate.", "A shell's centre is the mean energy of the middle 80% of its filled states, over all its element's atoms, and its marks are the means around their 10% and 90% points. Its count includes its share of the bonds, so a formally empty shell has one too.", "What a shell has below the lowest energy that is counted, as in the 2s bands of N, O and F, is left out, so its count can be short.", "Energies are from the valence-band top, and states are counted down to −12 eV. A shell may have gaps between its marks, so its centre is a mean and needn't be a level. Weight in a distant band can pull a mark far out, and the centre too.", "The shares of the highest filled and the lowest empty state are means over any states that are degenerate with them. Those within 0.3 eV can differ, since a flatter band nearby can outweigh that state.", "The rest of the states lies in shells that aren't named, such as most elements' outer s, or in no orbital, as between the atoms. Most metals' empty p shells aren't projected on, so their neighbours' counts and shares take in part of that weight."], "caution": "The crystal's structure or ground state is in some doubt; see the notes after the results.", "structure": {"cell": {"a": 3.145, "c": 17.35}, "sites": [["Cu", "3a", 0, 0, 0], ["Nb", "3b", 0, 0, 0.5], ["N", "6c", 0, 0, 0.1058]], "relaxed_in": "r²SCAN", "starting_structure": "a calculated one from the Materials Cloud three-dimensional crystals database, as copied in the data set Massive Atomic Diversity"}, "values": {"filled_shells": {"Cu 3d": {"electrons_per_atom": 9.6, "centre_eV": -2.04, "lower_mark_eV": -4.0, "upper_mark_eV": -1.0}, "Nb 4d": {"electrons_per_atom": 2.8, "centre_eV": -4.52, "lower_mark_eV": -6.4, "upper_mark_eV": -1.4}, "N 2p": {"electrons_per_atom": 4.2, "centre_eV": -3.96, "lower_mark_eV": -6.1, "upper_mark_eV": -1.1}}, "shares_within_0.3_eV_of_the_valence_band_top_percent": {"N 2p": 56, "Cu 3d": 31, "Nb 4d": 10, "the rest": 2}, "shares_within_0.3_eV_of_the_conduction_band_bottom_percent": {"Nb 4d": 58, "N 2p": 22, "Cu 3d": 4, "the rest": 16}, "shares_of_the_highest_filled_state_percent": {"N 2p": 67, "Cu 3d": 31, "the rest": 2}, "shares_of_the_lowest_empty_state_percent": {"Nb 4d": 66, "N 2p": 19, "the rest": 15}}, "ground_state": {"method": "r²SCAN", "program": "our DFT code", "energy_above_hull_meV_per_atom": 137, "magnetic_order": "none"}, "notes_on_the_results": {"notes": ["The remaining notes are on the crystal's structure and ground state.", "In r²SCAN, a gap as narrow as this crystal's is often half the real one, or less."]}, "run_times": {"this_property": ["Our DFT code, r²SCAN single point with density of states (4 atoms, 11×11×11 k-mesh, 21×21×21 k-mesh for the density of states): 21 s on 4 vCPUs (AMD EPYC)."]}}